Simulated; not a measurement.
{"formula": "GaZrMoO6", "space_group": "P4_2nm", "property": "Bader charges", "method": {"name": "r²SCAN+U (U = 2.7 eV on Mo), with Bader's analysis of the density", "program": "our DFT code", "known_error": "In our tests on over 100 crystals, our DFT code's and VASP's mean charges of an element differed by 0.01 e in the median, and by about 0.3 e at most, in perchlorates, where our DFT code's match a calculation with all the electrons."}, "notes": ["A Bader charge is not an oxidation state: in a salt it's usually smaller, and in an alloy it also counts how the atoms share the space.", "Our own script averages the atoms' charges, and gives any maximum of the density on a bond between two like atoms of a non-metal or metalloid to those atoms.", "The remaining notes are on the crystal's structure and ground state.", "The gap in r²SCAN+U may be too narrow, but a U on Mo or W can also open a gap in a crystal that is really a metal.", "r²SCAN+U can choose the wrong magnetic order, or give one to a crystal that really has none.", "A U can give moments to a compound with one d electron that really has none, as it does the metal SrVO₃, and VO₂, whose ions really pair."], "structure": {"cell": {"a": 4.663, "c": 9.373}, "sites": [["Ga", "2a", 0, 0, 0], ["Zr", "2a", 0, 0, 0.3385], ["Mo", "2a", 0, 0, 0.6686], ["O", "4c", 0.1868, 0.1868, 0.833], ["O", "4c", 0.2026, 0.2026, 0.5049], ["O", "4c", 0.2088, 0.2088, 0.1598]], "relaxed_in": "r²SCAN+U (U = 2.7 eV on Mo)", "starting_structure": "a calculated one from the Alexandria database"}, "values": {"mean_charges_e": {"Ga": 2.04, "Zr": 2.71, "Mo": 2.7, "O": -1.24}, "mean_basin_volumes_Å3": {"Ga": 7.1, "Zr": 10.0, "Mo": 9.4, "O": 12.6}}, "ground_state": {"method": "r²SCAN+U", "program": "our DFT code", "energy_above_hull_meV_per_atom": 61, "magnetic_order": "antiferromagnetic"}, "run_times": {"this_property": ["Our DFT code, r²SCAN+U single point with Bader charges (18 atoms, 192 k-points, spin-polarised): 36 s on 16 vCPUs (AMD EPYC)."]}}